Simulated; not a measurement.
{"formula": "CoAuTe2", "space_group": "R-3m", "property": "plasma frequency and Fermi velocity", "method": {"name": "r²SCAN", "program": "The DFT code and BoltzTraP2 26.3.1", "known_error": "In our tests on 28 metals, its plasma frequencies missed the measured ones by 13% in the median and were mostly too high, most of all in the magnets Fe and FeSn, at 1.7 and 2.6 times the measured."}, "notes": ["BoltzTraP2 interpolated the bands from 264 irreducible k-points. The sums over the Fermi surface are at 300 K, without spin–orbit coupling. The plasma frequency is Drude's, unscreened. All electrons are taken to have one mean free path λ, which isn't calculated. Correlations that make electrons heavier are left out.", "These are the figures of the magnetic order that is given, and can change much with that order."], "caution": "The crystal's structure or ground state is in some doubt; see the notes after the results.", "structure": {"cell": {"a": 3.817, "c": 23.306}, "sites": [["Co", "3a", 0, 0, 0], ["Au", "3b", 0, 0, 0.5], ["Te", "6c", 0, 0, 0.3886]], "relaxed_in": "r²SCAN", "starting_structure": "a calculated one from the Alexandria database"}, "values": {"plasma_frequency_eV": 1.94, "rms_fermi_velocity_1e5_m_per_s": 3.62, "resistivity_times_mean_free_path_1e-16_ohm_m2": 51.2, "lowest_plasma_frequency_eV": 1.9, "highest_plasma_frequency_eV": 1.96, "resistivity_times_mean_free_path_along_best_axis_1e-16_ohm_m2": 51.0, "resistivity_times_mean_free_path_along_worst_axis_1e-16_ohm_m2": 51.3, "spin_polarisation_of_current_percent": 40}, "ground_state": {"method": "r²SCAN", "program": "dft", "energy_above_hull_meV_per_atom": 69, "magnetic_order": "ferromagnetic", "kind_of_order_is_decided_in_this_method": false}, "notes_on_the_results": {"notes": ["The plasma frequency is 1.96 eV in the ab plane and 1.90 along c, with a root mean square of 1.94.", "The resistivity times λ is 51.3 × 10⁻¹⁶ Ω m² in the ab plane and 51.0 along c, with a harmonic mean of 51.2.", "The mean plasma frequency is 1.62 eV for the spin of the positive moments and 1.06 eV for the spin of the negative moments, which add in squares. In these sums the two spins have 0.18 and 0.08 states per eV and atom, with root-mean-square velocities of 3.66 and 3.54 × 10⁵ m/s. With one relaxation time, the current's spin polarisation is 40%, in favour of the spin of the positive moments.", "The remaining notes are on the crystal's structure and ground state.", "DFT often gives a metal weak moments that the real one lacks, so this one's may not be real."]}, "run_times": {"this_property": ["r²SCAN single point with band energies, 3 runs (4 atoms, 2,700 k-points, spin-polarised): from 21 s (bands at 88 k-points) to 27 s (bands at 320 k-points) on 16 vCPUs, summing to 72 s.", "BoltzTraP2, band interpolation and Boltzmann transport, 2 runs (4 atoms, 6 bands): 5 s (88 irreducible k-points) and 5 s (264 irreducible k-points) on 4 vCPUs (Intel Xeon).", "Together these used 20 vCPU-minutes."]}}